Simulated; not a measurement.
{"formula": "LaS", "space_group": "Fm-3m", "property": "the elastic constants, and the bulk, shear and Young's moduli", "method": {"name": "small strains, starting from the crystal as relaxed in r²SCAN", "program": "our DFT code", "run_in": "r²SCAN", "as_run": ["Our DFT code strained the relaxed crystal, in r²SCAN."], "in_general": "The cell is strained slightly along each independent direction, its atoms are relaxed, and the elastic constants are read from the stresses, in the ground state's own method and magnetic order. The moduli are Hill's means for a dense polycrystal at 0 K. They say how a perfect crystal gives at first, and nothing of when it yields or breaks. Our DFT code, VASP or ABINIT gives the forces and stresses, and our own scripts fit the constants to them. Outside our DFT code they also relax the atoms, and they correct VASP's stress for its cutoff."}, "notes": ["Our DFT code strained the relaxed crystal, in r²SCAN."], "caution": "Some of these results are doubtful; see the notes after them.", "values": {"bulk_modulus_in_GPa": 85, "shear_modulus_in_GPa": 41, "Young's_modulus_in_GPa": 107}, "structure": {"cell": {"a": 5.888}, "sites": [["La", "4a", 0, 0, 0], ["S", "4b", 0.5, 0.5, 0.5]], "relaxed_in": "r²SCAN", "starting_structure": "a measured one from the Crystallography Open Database"}, "notes_on_the_results": {"notes": ["Elastic constants in GPa (atoms relaxed under strains of about 2%): C₁₁ = 201, C₁₂ = 26.6, C₄₄ = 23.8.", "A polycrystal, by Hill's mean: bulk modulus 84.6 GPa, shear modulus 41.3 GPa, Young's modulus 107 GPa, Poisson's ratio 0.29. The crystal is so anisotropic that the mean is only a rough guide, since Reuss's and Voigt's bounds put the shear modulus between 33.6 and 49.1 GPa."]}, "run_times": {"this_calculation": ["Our DFT code, r²SCAN relaxation in a fixed cell for the elastic constants, 2 runs (2 atoms, 20×20×20 k-mesh, 1 step): 36 to 40 s each on 16 vCPUs (Intel Xeon)."]}}